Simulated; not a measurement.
{"formula": "La2CoCuZn", "space_group": "P2_1/m", "property": "magnetic ground state among collinear orders", "method": {"name": "r²SCAN", "program": "dft", "known_error": "On metals of V to Ni other than oxides and halides in our tests, it told rightly whether a magnet has a net moment or is an antiferromagnet in 82 of 96, made strong magnets' net moments 14% too large on average, and gave moments to 13 of 22 that have no magnetic order. Its competing phases and elements may have used any of our builds. Put on one zero, their energies agreed within 0.13 meV per atom in nine of ten, but about one magnetic run in fifty ended in another state."}, "notes": ["r²SCAN puts the magnetic metals Cr, Fe and Co too low in energy beside many of their compounds, so one that has been made can seem unstable, most of all where that element is among its competing phases."], "caution": "Some of these results are doubtful; see the notes after them.", "structure": {"cell": {"a": 7.38, "b": 4.09, "c": 7.649, "beta": 110.37}, "sites": [["La", "2e", 0.0393, 0.25, 0.2208], ["La", "2e", 0.645, 0.25, 0.3741], ["Co", "2e", 0.1057, 0.25, 0.6206], ["Cu", "2e", 0.6582, 0.25, 0.8533], ["Zn", "2e", 0.3411, 0.25, 0.9457]], "relaxed_in": "r²SCAN", "starting_structure": "a calculated one from the Alexandria database"}, "values": {"magnetic_order": "none", "kind_of_order_is_decided_in_this_method": false, "net_moment_μB_per_formula_unit": 0.0}, "ground_state": {"method": "r²SCAN", "program": "dft", "energy_above_hull_meV_per_atom": 92}, "notes_on_the_results": {"notes": ["A second start reached a lower form with another magnetic state, so the kind of order isn't decided.", "Started from a learned potential's guess instead, DFT relaxes the crystal into another form, with space group P2_1/m and 22.70 Å³ per atom, which is 36 meV per atom lower, and which the energy above the hull doesn't count. That form is antiferromagnetic, with moments of up to 1.54 μB within atomic spheres.", "No lower state came from starting with parallel or opposed spins."]}}